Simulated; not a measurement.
{"formula": "Ti2V2Co", "space_group": "I4/mmm", "property": "orbital make-up of the electronic states", "method": {"name": "r²SCAN, with Löwdin's projections of the states", "program": "our DFT code", "known_error": "In our tests on 61 crystals, our DFT code and VASP agreed within 0.05 eV on a centre and 1 point on a share nine times in ten, but another choice of orbitals often changes a share by 10 to 60% of itself, and typically moves a centre by 0.1 eV, or by 0.3 for an early metal's d and 0.7 for a metal's p."}, "notes": ["Our DFT code projects the states on free atoms' orbitals, made orthogonal by Löwdin's method, and our own script averages over energy, so counts and shares are approximate.", "A shell's centre is the mean energy of the middle 80% of its filled states, over all its element's atoms, and its marks are the means around their 10% and 90% points. Its count includes its share of the bonds, so a formally empty shell has one too.", "Energies are from the Fermi level, and states are counted down to −12 eV, or −17 for Ti 3d and V 3d. A shell may have gaps between its marks, so its centre is a mean and needn't be a level. Weight in a distant band can pull a mark far out, and the centre too.", "Densities of states are of both spins, and are converged to about 5%, except beside narrow peaks and in dips. Those at the Fermi level are averaged over about 0.1 eV, so beside a steep edge they take in its tail.", "The rest of the states lies in shells that aren't named, such as most elements' outer s, or in no orbital, as between the atoms. Most metals' empty p shells aren't projected on, so their neighbours' counts and shares take in part of that weight.", "The remaining notes are on the crystal's structure and ground state.", "r²SCAN puts the magnetic metals Cr, Fe and Co too low in energy beside many of their compounds, so one that has been made can seem unstable, most of all where that element is among its competing phases.", "r²SCAN can give a metal moments that are too large, or that the real one lacks, and can choose the wrong order."], "caution": "The crystal's structure or ground state is in some doubt; see the notes after the results.", "values": {"filled_shells": {"Ti 3d": {"electrons_per_atom": 3.0, "centre_eV": -1.69, "lower_mark_eV": -3.4, "upper_mark_eV": -0.3}, "V 3d": {"electrons_per_atom": 4.0, "centre_eV": -1.27, "lower_mark_eV": -2.8, "upper_mark_eV": -0.3}, "Co 3d": {"electrons_per_atom": 7.8, "centre_eV": -2.35, "lower_mark_eV": -3.5, "upper_mark_eV": -1.2}}, "states_at_the_fermi_level_per_eV_per_atom": 1.08, "mean_states_per_eV_per_atom_in_ranges_from_the_fermi_level": {"−1.5 to 0 eV": 1.37, "−0.3 to 0 eV": 1.11, "0 to 0.3 eV": 0.97, "0 to 1.5 eV": 0.98}, "shares_at_the_fermi_level_percent": {"V 3d": 47, "Ti 3d": 35, "Co 3d": 5, "the rest": 13}, "states_at_the_fermi_level_per_eV_per_atom_of_its_element": {"Ti 3d": 0.95, "V 3d": 1.26, "Co 3d": 0.28}}, "structure": {"cell": {"a": 3.028, "c": 15.175}, "sites": [["Ti", "4e", 0, 0, 0.4024], ["V", "4e", 0, 0, 0.2071], ["Co", "2a", 0, 0, 0]], "relaxed_in": "r²SCAN", "starting_structure": "a calculated one from the Alexandria database"}, "ground_state": {"method": "r²SCAN", "program": "our DFT code", "energy_above_hull_meV_per_atom": 18, "magnetic_order": "antiferromagnetic", "kind_of_order_is_decided_in_this_method": false}, "notes_on_the_results": {"notes": ["Within 1.5 eV of the Fermi level the density of states, per eV and atom and averaged over about 0.1 eV, is highest (1.84) at −0.70 eV. Within 1.5 eV of the Fermi level it is lowest (0.71) at +0.85 eV.", "The remaining notes are on the crystal's structure and ground state.", "The magnetic order is undecided, since the lowest states are too close to rank with confidence."]}, "run_times": {"this_property": ["Our DFT code, r²SCAN single point with density of states (10 atoms, 432 k-points, 2,420-point k-mesh for the density of states, spin-polarised): 29 s on 16 vCPUs (AMD EPYC)."]}}